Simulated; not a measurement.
{"formula": "Rh", "space_group": "Cmcm", "property": "plasma frequency and Fermi velocity", "method": {"name": "r²SCAN", "program": "The DFT code and BoltzTraP2 26.3.1", "known_error": "In our tests on 28 metals, its plasma frequencies missed the measured ones by 13% in the median and were mostly too high, most of all in the magnets Fe and FeSn, at 1.7 and 2.6 times the measured."}, "notes": ["BoltzTraP2 interpolated the bands from 5760 irreducible k-points. The sums over the Fermi surface are at 300 K, without spin–orbit coupling. The plasma frequency is Drude's, unscreened. All electrons are taken to have one mean free path λ, which isn't calculated. Correlations that make electrons heavier are left out."], "caution": "The crystal's structure or ground state is in some doubt; see the notes after the results.", "structure": {"cell": {"a": 2.683, "b": 9.9, "c": 8.372}, "sites": [["Rh", "4c", 0, 0.0244, 0.25], ["Rh", "4c", 0, 0.7567, 0.25], ["Rh", "8f", 0, 0.3713, 0.0189]], "relaxed_in": "r²SCAN", "starting_structure": "a calculated one from the Open Quantum Materials Database"}, "values": {"plasma_frequency_eV": 5.26, "rms_fermi_velocity_1e5_m_per_s": 3.24, "resistivity_times_mean_free_path_1e-16_ohm_m2": 6.42, "lowest_plasma_frequency_eV": 4.14, "highest_plasma_frequency_eV": 6.64, "resistivity_times_mean_free_path_along_best_axis_1e-16_ohm_m2": 4.66, "resistivity_times_mean_free_path_along_worst_axis_1e-16_ohm_m2": 8.56}, "measured": ["Measured on Rh (Fm-3m): plasma energy 4.16 eV (from infrared Drude fit, optical).", "Measured on Rh (Fm-3m): product of resistivity and mean free path 4.5 10⁻¹⁶ Ω m² (film, by Fuchs' model, Fuchs-Sondheimer fit of resistivity against thickness)."], "ground_state": {"method": "r²SCAN", "program": "dft", "energy_above_hull_meV_per_atom": 107, "magnetic_order": "none"}, "notes_on_the_results": {"notes": ["The plasma frequency is 6.64 eV along a, 4.67 along c and 4.14 along b, with a root mean square of 5.26. On their own k-mesh, these sums have 1.40 states per eV and atom at the Fermi level.", "The resistivity times λ is 4.66 × 10⁻¹⁶ Ω m² along a, 7.37 along c and 8.56 along b, with a harmonic mean of 6.42.", "The remaining notes are on the crystal's structure and ground state.", "Another structure of this formula, a measured one (COD 9008482) in space group Fm-3m, lies 107 meV per atom below the crystal."]}, "run_times": {"this_property": ["r²SCAN single point with band energies (8 atoms, 432 k-points, bands at 134 k-points): 18 s on 4 vCPUs (AMD EPYC).", "r²SCAN single point with band energies, 16 runs (8 atoms, 432 k-points): from 7 s (bands at 764 k-points) to 18 s (bands at 823 k-points) on 16 vCPUs (AMD EPYC), summing to 3.6 min.", "BoltzTraP2, band interpolation and Boltzmann transport, 4 runs (8 atoms, 15 bands): from 9 s (134 irreducible k-points) to 33 s (2,294 irreducible k-points) on 4 vCPUs (AMD EPYC), summing to 66 s.", "BoltzTraP2, band interpolation and Boltzmann transport (8 atoms, 15 bands, 5,760 irreducible k-points): 2.1 min on 32 vCPUs (Intel Xeon).", "Together these used 2.2 vCPU-hours."]}}